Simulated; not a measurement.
{"formula": "La3IrZn3", "space_group": "C2/m", "property": "Mössbauer parameters", "of": {"nucleus": "193Ir"}, "method": {"name": "r²SCAN", "program": "dft", "known_error": "These runs use's own PAW data, which differ from the ground state's."}, "notes": ["Spin–orbit coupling is left out, which can move the gradients at and beside Ir. In our tests it moved some heavy elements' by next to nothing, and Bi's in Bi₂Se₃ by over half."], "structure": {"cell": {"a": 11.351, "b": 4.034, "c": 15.684, "beta": 106.06}, "sites": [["La", "4i", 0.0181, 0, 0.3894], ["La", "4i", 0.1317, 0, 0.9245], ["La", "4i", 0.2277, 0, 0.2411], ["Ir", "4i", 0.2915, 0, 0.6305], ["Zn", "4i", 0.3192, 0, 0.4647], ["Zn", "4i", 0.4135, 0, 0.9236], ["Zn", "4i", 0.4872, 0, 0.7726]], "relaxed_in": "r²SCAN", "starting_structure": "a calculated one from the Alexandria database"}, "values": {"sites": {"Ir": {"isomer_shift_mm_per_s": 1.77, "quadrupole_splitting_mm_per_s": -3.92, "Vzz_1e21_V_per_m2": -25.4, "asymmetry": 0.01, "Vzz_axis": "towards a neighbouring Zn"}}}, "ground_state": {"method": "r²SCAN", "program": "dft", "energy_above_hull_meV_per_atom": 61, "magnetic_order": "none"}, "notes_on_the_results": {"notes": ["The parameters are for atoms at rest. Velocities are for the γ ray of 73 keV. The splitting has the sign of eQVzz, for the ground level's tabulated quadrupole moment Q of +751 mb (Stone, IAEA, INDC(NDS)-0833, 2021).", "By Löwdin's projections in the DFT code, Ir's d orbitals hold 8.27 electrons, and dxy + dx²−y² − (dxz + dyz)/2 − dz² is +0.02, with z along the axis of Vzz. These counts move charge from anions to cations, so they compare only between sites with like neighbours, and to about 0.03 electron. A positive imbalance makes Vzz more positive, but uneven p orbitals, which aren't counted, often outweigh it.", "The isomer shift is against Ir metal, from the density at the nucleus by a straight line that is fitted to the measured shifts of 7 sites. So few sites make the known error itself unsure, and five of them are complex ions, which we calculated in salts of our own choice."]}, "run_times": {"this_property": ["r²SCAN single point with electric field gradients (14 atoms, 576 k-points): 77 s on 16 vCPUs (Intel Xeon).", "r²SCAN single point with electric field gradients on a coarser k-mesh as a check (14 atoms, 288 k-points): 2.5 min on 4 vCPUs (Intel Xeon).", "r²SCAN single point (14 atoms, 288 k-points): 36 s on 16 vCPUs (AMD EPYC).", "Together these used 40 vCPU-minutes."]}}